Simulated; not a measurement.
{"formula": "Fr2MoOF5", "space_group": "I4mm", "property": "magnetic ordering temperature, exchange couplings and magnons", "method": {"name": "r²SCAN+U (U = 2.7 eV on Mo) fit to collinear orders' energies, with a classical Monte Carlo", "program": "The DFT code and UppASD 6.0.2", "known_error": "On oxides and fluorides with a U it was mostly too low, and came within a quarter of the measured ordering temperature for 7 of 9 in our first test but only 1 of 11 in a second, where it gave 0.1 to 2 times the measured one, and it was far too high for a ferromagnetic iodide."}, "notes": ["These values belong to the calculated collinear order, which may well not be the real one, and another order would have others.", "The couplings are from the energies of collinear orders, with the relaxed crystal held. 14 runs were made, in cells of up to 36 atoms. The k-meshes have 12 to 36 points.", "The model leaves out anisotropy, which can hold a collinear order against a small gain.", "The Curie–Weiss temperature is much rougher than an ordering temperature, and can have the wrong sign where couplings compete.", "A coupling's neighbours are the number of such pairs that an atom of its first site has, on average.", "With the same couplings, quantum spins S would have mean-field and Curie–Weiss temperatures (S + 1)/S times as large as these classical ones.", "With a U the couplings and magnons may still be too strong. Classical spins order too low, which can hide that in the temperature.", "The values leave out spin–orbit coupling.", "The remaining notes are on the crystal's structure and ground state.", "Nearly all the compounds of Fr from which the hull is built are copies of like elements' compounds, so a missing competing phase is likelier than usual.", "The gap in r²SCAN+U may be too narrow, but a U on Mo or W can also open a gap in a crystal that is really a metal.", "r²SCAN+U can choose the wrong magnetic order, or give one to a crystal that really has none.", "A U can give moments to a compound with one d electron that really has none, as it does the metal SrVO₃, and VO₂, whose ions really pair."], "caution": "Some of these results are doubtful; see the notes after them.", "structure": {"cell": {"a": 6.626, "c": 9.248}, "sites": [["Fr", "4b", 0, 0.5, 0], ["Mo", "2a", 0, 0, 0.2385], ["O", "2a", 0, 0, 0.0542], ["F", "2a", 0, 0, 0.4561], ["F", "8c", 0.209, 0.209, 0.2607]], "relaxed_in": "r²SCAN+U (U = 2.7 eV on Mo)", "starting_structure": "a guess, made by putting other elements into another crystal's structure, with its cell estimated from like compounds, by learned potentials and a fit to DFT's volumes"}, "values": {"curie_temperature_K": null, "mean_field_temperature_K": null, "curie_weiss_temperature_K": -0.15, "model_keeps_the_order": false, "magnon_bandwidth_meV": null, "mean_spins_with_what_they_induce_μB": {"Mo": 1.0}, "chief_couplings": [{"pair": "Mo–Mo", "distance_Å": 6.58, "neighbours": 8, "J_meV": 0.0}, {"pair": "Mo–Mo", "distance_Å": 6.63, "neighbours": 4, "J_meV": -0.01}, {"pair": "Mo–Mo", "distance_Å": 9.25, "neighbours": 2, "J_meV": 0.0}, {"pair": "Mo–Mo", "distance_Å": 9.37, "neighbours": 4, "J_meV": 0.0}]}, "ground_state": {"method": "r²SCAN+U", "program": "dft", "energy_above_hull_meV_per_atom": 0, "magnetic_order": "ferromagnetic", "kind_of_order_is_decided_in_this_method": false}, "notes_on_the_results": {"notes": ["They are fitted to E = −Σ J e·e over pairs of unit vectors, so a positive J favours parallel spins. There are 4 couplings, out to 9.4 Å, which take in those of longer bonds. The fit misses the energies by 0.00 meV per spin, where those energies span 0.06 meV per spin.", "All of one atom's couplings add up to: Mo −0.04 meV.", "Cooled in UppASD, the model ends in a spiral or canted state, 0.04 meV per spin below this order. In that state the Mo–Mo pairs at 6.58 Å that are parallel in this order have a mean cosine of 0.00, and the Mo–Mo pairs at 6.63 Å that are parallel in this order have a mean cosine of −1.00.", "In a classical Monte Carlo (UppASD) the cooled state orders at 0.08 K, against 0.19 K in mean field. Since that state isn't the collinear order that was calculated, neither of its temperatures is given as a value. In one direction its order has next to no stiffness, since its layers or chains are hardly coupled or since couplings cancel, and a lone layer or chain of such spins never quite orders. So the Monte Carlo's figure is only an estimate: the temperature at which the order spreads across the finite sample that was simulated, or across one of its layers. Whether and where the real crystal orders would depend on its anisotropy and on quantum fluctuations, which are left out.", "The remaining notes are on the crystal's structure and ground state.", "The magnetic order is undecided, since the lowest states are too close to rank with confidence.", "The gap depends on the order: in r²SCAN+U and on the same k-points, another state, with opposed spins and no net moment, has a gap that is 0.07 eV wider."]}, "run_times": {"this_property": ["r²SCAN+U single point, 10 runs (spin-polarised): from 48 s (18 atoms, 32 k-points) to 4.2 min (36 atoms, 16 k-points) on 4 vCPUs (Intel Xeon), summing to 21 min.", "r²SCAN+U single point, 4 runs (36 atoms, spin-polarised): from 52 s (16 k-points) to 91 s (12 k-points) on 16 vCPUs (Intel Xeon), summing to 4.3 min.", "UppASD, classical Heisenberg Monte Carlo temperature scan with the model's ground state (1 spin and 9 couplings per cell, supercells of some thousands of spins): 76 s on 16 vCPUs (AMD EPYC).", "Together these used 2.9 vCPU-hours."]}}